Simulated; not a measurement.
{"formula": "Cs2Ce2MgSe6", "space_group": "C2/m", "property": "effective masses", "method": {"name": "r²SCAN+rVV10 without spin–orbit coupling or phonons, as the bare bands' conductivity masses, averaged over each edge's carriers at 300 K", "program": "The DFT code and BoltzTraP2 26.3.1"}, "notes": ["A carrier's mass is the harmonic mean over directions.", "The distance to the next band is the least at one k-point, among the states within 0.1 eV of the edge.", "A density-of-states mass gives the effective density of states at 300 K, and can lie under the conductivity mass where a band isn't parabolic.", "Values are capped at 50 mₑ. A heavier mass is only rough, and the interpolation's noise can make it far too light.", "Coordinates of k are in the reciprocal axes of the conventional cell.", "The remaining notes are on the crystal's structure and ground state.", "r²SCAN leaves the 4f electron of trivalent Ce at the Fermi level, which can make an insulator a metal. A partly filled 4f shell has several states in r²SCAN, and a calculation can end in one that is up to 0.1 eV per atom above the lowest.", "The gap in r²SCAN+rVV10 is typically 20 to 30% too narrow, by our tests."], "caution": "Some of these results are doubtful; see the notes after them.", "structure": {"cell": {"a": 7.191, "b": 12.392, "c": 8.776, "beta": 105.68}, "sites": [["Cs", "4g", 0, 0.1661, 0], ["Ce", "4h", 0, 0.3333, 0.5], ["Mg", "2c", 0, 0, 0.5], ["Se", "4i", 0.2683, 0, 0.3199], ["Se", "8j", 0.2252, 0.1643, 0.6814]], "relaxed_in": "r²SCAN+rVV10", "starting_structure": "a calculated one from the Alexandria database"}, "values": {"electron_mass_mₑ": "over 50", "electron_masses_by_direction_mₑ": {"along b": "over 50", "along a": "over 50", "normal to the ab plane": "over 50"}, "electron_density_of_states_mass_mₑ": 27, "effective_density_of_conduction_states_at_300_K_per_cm3": 3.5e+21, "conduction_bottom_at": "zone-boundary point k = (0, 0, 0.5)", "distance_to_the_next_conduction_band_eV": 0.0, "hole_mass_mₑ": 2.8, "hole_masses_by_direction_mₑ": {"along b": 1.9, "along a": 2.2, "normal to the ab plane": 11}, "hole_density_of_states_mass_mₑ": 7.4, "effective_density_of_valence_states_at_300_K_per_cm3": 5.1e+20, "valence_top_at": "Γ", "distance_to_the_next_valence_band_eV": 0.0}, "ground_state": {"method": "r²SCAN+rVV10", "program": "dft", "energy_above_hull_meV_per_atom": 68, "magnetic_order": "none"}, "notes_on_the_results": {"notes": ["The conduction band comes within 0.02 eV of its bottom at Γ too.", "Electrons, whose edge lies at the zone-boundary point k = (0, 0, 0.5): 82 mₑ along b, 89 along a and 4500 normal to the ab plane, with a harmonic mean of 130. Their band comes within 0.02 eV of that edge at Γ, where the gap counts as direct. Their density-of-states mass, with all bands and valleys, is 26.9 mₑ. At the edge's own wavevector, the next band lies 0.07 eV higher. Among the states within 0.1 eV of the edge, that vertical distance falls to zero.", "HSE06 puts a band edge in another valley, so the masses may differ from these.", "The conduction band may be cerium's 4f, which r²SCAN misplaces.", "The remaining notes are on the crystal's structure and ground state.", "Its Ce comes out tetravalent, with no moment, which is doubtful in a compound without N, O, F or Cl: in our tests Ce was trivalent in all 30 such compounds that had a gap and a measured structure, though most of their formulas ask for that. So the real crystal, if it exists, may have moments on Ce, and then a narrower gap or none, whatever the method's usual error."], "on_the_method": {"known_error": "We have no test on bands as narrow as its electrons', whose masses depend strongly on the functional, and whose real carriers often hop as small polarons."}}, "run_times": {"this_property": ["r²SCAN+rVV10 single point with band energies, 5 runs (11 atoms, 24 k-points): from 17 s (bands at 55 k-points) to 48 s (bands at 320 k-points) on 16 vCPUs (Intel Xeon), summing to 2.6 min.", "r²SCAN+rVV10 single point with band energies (11 atoms, 24 k-points, bands at 2 k-points): 13 s on 4 vCPUs (Intel Xeon).", "BoltzTraP2, band interpolation and Boltzmann transport (11 atoms, 20 bands, 569 irreducible k-points): 9 s on 4 vCPUs (AMD EPYC).", "Together these used 43 vCPU-minutes."]}}